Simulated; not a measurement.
{"material": "HfO2 with Y on 6.25% of the cation sites, Sc on 6.25% of the cation sites and compensating vacancies on 3.12% of the O sites, stress-free", "series": ["HfO2 with 2 X on cation sites, 2 Sc on cation sites and 2 anion vacancies, in a cell of 32 formula units, stress-free: the element X changes", "HfO2 with 2 Y on cation sites, 2 X on cation sites and 2 anion vacancies, in a cell of 32 formula units, stress-free: the element X changes", "Fluorite oxides with 2 Y on cation sites, 2 Sc on cation sites and 2 anion vacancies, in a cell of 32 formula units, stress-free: the host changes", "HfO2 with n Y on cation sites, n Sc on cation sites and n anion vacancies, in a cell of 32 formula units, stress-free: the number n changes"], "method": "Plane-wave PAW DFT in our DFT code, with static nuclei, in a neutral periodic cell of 32 formula units, Hf28Y2Sc2O62. Structures were searched with the learned potential PET-MAD, which also proposed the steps, and relaxed on r²SCAN+rVV10's forces at the k-point (¼, ¼, ¼). Values in r²SCAN, PBEsol and LDA are each relaxed again in that functional, on its own lattice, and HSE06's are single points on the r²SCAN+rVV10 structures. Energies, gaps and charges are taken on four k-points that include Γ, after a search for lower electronic states, which also tries spin in the main method, and in the others if the gap is narrow. A gap is between the last filled and the first empty level there, a defect's included. The smooth cutoff is centred at 570 eV, or 510 eV in HSE06. The cell's edges are free and its angles held. The polar phase's long axis is a, its polar and spacer layers alternate along b, and its polar axis is c. Space groups are those of the pure oxides. The starting state was tested for a plateau by relaxing its atoms further, towards 0.001 eV/Å, and then its cell if they moved, and any fall of over 0.5 meV per formula unit was kept. The reversed states and any minimum on a route weren't tested so. The cations are in one fixed quasi-random arrangement. Coordinations are Hoppe's effective ones, with their weighted bond lengths. The dopants' and vacancies' sites aren't searched again in the reversed state, so it can differ in energy. Uniform reversal is a climbing elastic band on which the rows of anions along c are held in step, as is the ions' net shift along a and b. The atoms are otherwise free. A barrier is its top over the starting state. That top wasn't tested for a second unstable direction, so a lower way may lie beside it. The polarisation is half the charge that a reversal moves along c, by Berry phases. Those phases, and the images' and the reversed state's energies, are at (¼, ¼, ¼). The steepest slope is the field along c at which the band's own path would run downhill throughout. Nothing is relaxed in a field, so it only estimates the intrinsic coercive field. Real films switch by nuclei and moving walls, at lower fields. The free path holds no atoms, and its barrier depends on the cell's size. It was searched with PET-MAD, on which its way between the saddles rests. The other methods have only the saddle that is highest in the main one.", "known_errors": ["The checks against measurements give mean differences, for r²SCAN+rVV10 unless another method is named. Our marks were set beforehand. A value's is in brackets, and changes between compositions or stresses have to be within 50% of their size, with 80% going the right way.", "The polarisation by the tetragonal route, against spontaneous ones inferred from Y-doped HfO2 films: 12% off on 3 values (mark 20%). This met our marks.", "That polarisation, against √3 times the remanent one of (111) HfO2 films with Ce, Y or Zr: 2.1 times as large on 5 values (mark 20%); the changes are 46% off; 2 of 2 go the right way. This missed our marks. A remanent value counts only the part of a film that is polar and switches.", "The steepest slope of a uniform reversal's energy against its polarisation, on the route where it's least, against the coercive fields along c of (111) HfO2 films with Ce, Y or Zr: 7.7 times as large on 5 values (mark 50%). This missed our marks. Films switch by nuclei and moving walls.", "Barriers have no measured values. Other dopants weren't checked, nor the effects of vacancies or strain.", "VASP's r²SCAN+rVV10 differs by 4% on 22 barriers (of 74 meV per formula unit on average).", "In undoped crystals, on 24 barriers (of 106 meV per formula unit on average), the differences from the RPA are 5% for r²SCAN+rVV10, 7% for r²SCAN, 5% for PBEsol, 9% for LDA and 12% for HSE06.", "The free path is searched twice, the second time harder, and the lower sound one is kept. ", "Our DFT code warns that the Berry phases' mesh is coarse, but 2×2×4 k-points changed 15 polarisations by 0.3% at most.", "Another quasi-random arrangement of the dopants changed 48 uniform barriers by 11% on average, and 37 meV per formula unit at most."], "starting_state": {"r²SCAN+rVV10": {"a_b_c_A": [5.233, 5.032, 5.085], "volume_per_cation_site_A3": 33.48, "by_element": {"Y": {"coordination": 6.5, "bond_A": 2.272, "bader_charge_e": 2.24}, "Hf": {"coordination": 6.6, "bond_A": 2.125, "bader_charge_e": 2.72}, "Sc": {"coordination": 6.2, "bond_A": 2.122, "bader_charge_e": 2.12}, "O": {"coordination": 3.4, "bond_A": 2.13, "bader_charge_e": -1.37}}, "mean_anion_shifts_from_fluorite_A": {"tetragonal_along_a": 0.318, "polar_along_c": 0.252, "antipolar_along_c": 0.254}}, "gap_eV": {"r²SCAN+rVV10": 4.06, "HSE06": 5.2}}, "uniform_reversal": {"by the tetragonal structure": {"motion": "The threefold oxygens go back through their fluorite sites, and the same layers end polar.", "barrier_meV_per_formula_unit": {"r²SCAN+rVV10": 45.0, "r²SCAN": 47.4, "PBEsol": 41.5, "LDA": 35.9, "HSE06": 42.1}, "polarisation_uC_per_cm2": {"r²SCAN+rVV10": 44.9, "r²SCAN": 43.7, "PBEsol": 45.4, "LDA": 46.9}, "steepest_slope_as_a_field_there_and_back_MV_per_cm": {"r²SCAN+rVV10": [10.2, 7.9], "r²SCAN": [10.1, 8.5], "PBEsol": [9.5, 7.3], "LDA": [9.1, 6.0]}, "reversed_state's_energy_meV_per_formula_unit": {"r²SCAN+rVV10": 18.4, "r²SCAN": 17.8, "PBEsol": 16.6, "LDA": 17.5}, "r²SCAN+rVV10": {"band": "It began as a straight one by the undistorted tetragonal structure, since a band by way of the relaxed tetragonal minimum was higher.", "anions'_mean_travel_against_the_cations_A": 0.493, "effective_charge_of_an_anion_over_that_travel_e": -1.96, "images": {"charge_switched_uC_per_cm2": [0.0, 5.1, 10.9, 17.8, 24.6, 30.4, 44.1, 55.7, 64.9, 71.3, 78.0, 84.2, 89.7], "energy_meV_per_formula_unit": [0.0, 5.2, 17.2, 29.2, 35.5, 36.8, 33.5, 44.8, 41.9, 33.1, 23.1, 18.4], "largest_force_left_eV_per_A": 0.04}}, "top": {"r²SCAN+rVV10": {"a_b_c_A": [5.175, 5.069, 5.075], "volume_per_cation_site_A3": 33.29, "by_element": {"Y": {"coordination": 7.0, "bond_A": 2.274, "bader_charge_e": 2.24}, "Hf": {"coordination": 6.5, "bond_A": 2.129, "bader_charge_e": 2.73}, "Sc": {"coordination": 6.2, "bond_A": 2.127, "bader_charge_e": 2.12}, "O": {"coordination": 3.3, "bond_A": 2.137, "bader_charge_e": -1.37}}, "mean_anion_shifts_from_fluorite_A": {"tetragonal_along_a": 0.246, "polar_along_c": -0.095, "antipolar_along_c": -0.07}}, "gap_eV": {"r²SCAN+rVV10": 4.56, "HSE06": 5.71}}}, "with the layers changing roles": {"motion": "The spacer layers turn polar as the polar ones turn into spacers. Halfway is the Pbcn structure, or the tetragonal one where the antipolar shift vanishes.", "barrier_meV_per_formula_unit": {"r²SCAN+rVV10": 45.1, "r²SCAN": 46.7, "PBEsol": 42.6, "HSE06": 41.9}, "polarisation_uC_per_cm2": {"r²SCAN+rVV10": 45.4, "r²SCAN": 43.7, "PBEsol": 45.2, "LDA": 46.8}, "steepest_slope_as_a_field_there_and_back_MV_per_cm": {"r²SCAN+rVV10": [9.6, 8.4], "r²SCAN": [10.2, 8.4], "PBEsol": [9.3, 7.5], "LDA": [8.4, 7.1]}, "reversed_state's_energy_meV_per_formula_unit": {"r²SCAN+rVV10": 16.7, "r²SCAN": 16.9, "PBEsol": 18.4, "LDA": 19.4}, "antipolar_shift_near_halfway_A": {"r²SCAN+rVV10": 0.03, "r²SCAN": 0.04, "PBEsol": 0.02, "LDA": 0.02}, "r²SCAN+rVV10": {"anions'_mean_travel_against_the_cations_A": 0.501, "effective_charge_of_an_anion_over_that_travel_e": -1.95, "images": {"charge_switched_uC_per_cm2": [0.0, 0.6, 2.4, 4.7, 8.3, 13.1, 19.9, 30.6, 37.1, 47.6, 57.7, 64.9, 72.7, 79.1, 85.1, 90.7], "energy_meV_per_formula_unit": [0.0, 0.1, 1.3, 4.9, 11.8, 21.3, 31.3, 37.2, 36.8, 36.5, 42.3, 44.9, 40.6, 30.6, 20.9, 16.7], "largest_force_left_eV_per_A": 0.04}}, "top": {"r²SCAN+rVV10": {"a_b_c_A": [5.187, 5.068, 5.075], "volume_per_cation_site_A3": 33.35, "by_element": {"Y": {"coordination": 6.9, "bond_A": 2.286, "bader_charge_e": 2.25}, "Hf": {"coordination": 6.4, "bond_A": 2.128, "bader_charge_e": 2.73}, "Sc": {"coordination": 5.6, "bond_A": 2.094, "bader_charge_e": 2.11}, "O": {"coordination": 3.3, "bond_A": 2.134, "bader_charge_e": -1.37}}, "mean_anion_shifts_from_fluorite_A": {"tetragonal_along_a": 0.258, "polar_along_c": -0.097, "antipolar_along_c": 0.091}}, "gap_eV": {"r²SCAN+rVV10": 4.62, "HSE06": 5.76}}}, "across the cation planes": {"motion": "The threefold oxygens go on through a plane of cations, by the Pbcm structure. That moves charge the opposite way to the other two routes.", "barrier_meV_per_formula_unit": {"r²SCAN+rVV10": 167.0, "r²SCAN": 176.5, "PBEsol": 165.9, "LDA": 163.5, "HSE06": 193.1}, "polarisation_uC_per_cm2": {"r²SCAN+rVV10": 69.7, "r²SCAN": 70.3, "PBEsol": 69.4, "LDA": 69.8}, "steepest_slope_as_a_field_there_and_back_MV_per_cm": {"r²SCAN+rVV10": [20.3, 21.2], "r²SCAN": [21.2, 23.2], "PBEsol": [20.0, 21.4], "LDA": [20.2, 22.4]}, "reversed_state's_energy_meV_per_formula_unit": {"r²SCAN+rVV10": -1.4, "r²SCAN": -0.9, "PBEsol": -1.2, "LDA": -2.4}, "r²SCAN+rVV10": {"anions'_mean_travel_against_the_cations_A": 0.746, "effective_charge_of_an_anion_over_that_travel_e": -2.02, "images": {"charge_switched_uC_per_cm2": [0.0, 7.6, 18.2, 33.1, 50.7, 68.2, 90.6, 108.9, 121.9, 131.9, 139.5], "energy_meV_per_formula_unit": [0.0, 12.9, 56.3, 101.4, 147.6, 166.5, 142.7, 95.7, 41.2, 7.0, -1.4], "largest_force_left_eV_per_A": 0.04}}, "top": {"r²SCAN+rVV10": {"a_b_c_A": [5.266, 4.984, 5.006], "volume_per_cation_site_A3": 32.85, "by_element": {"Y": {"coordination": 5.9, "bond_A": 2.27, "bader_charge_e": 2.23}, "Hf": {"coordination": 6.1, "bond_A": 2.111, "bader_charge_e": 2.71}, "Sc": {"coordination": 5.4, "bond_A": 2.096, "bader_charge_e": 2.11}, "O": {"coordination": 3.1, "bond_A": 2.105, "bader_charge_e": -1.36}}, "mean_anion_shifts_from_fluorite_A": {"tetragonal_along_a": 0.344, "polar_along_c": 0.605, "antipolar_along_c": 0.606}}, "gap_eV": {"r²SCAN+rVV10": 3.83, "HSE06": 4.88}}}}, "easiest_uniform_route": {"r²SCAN+rVV10": "by the tetragonal structure or with the layers changing roles (within 2 meV)", "r²SCAN": "with the layers changing roles or by the tetragonal structure (within 2 meV)", "PBEsol": "by the tetragonal structure or with the layers changing roles (within 2 meV)", "LDA": "by the tetragonal structure", "HSE06": "with the layers changing roles or by the tetragonal structure (within 2 meV)"}, "lowest_free_path_found": {"search": "PET-MAD relaxed 14 paths, towards 3 reversed states. The one that was kept, by its r²SCAN+rVV10 top, began as the route by the tetragonal structure, taken as a moving front. It has 2 high summits in PET-MAD, of which r²SCAN+rVV10 refined 1.", "barrier_meV_per_formula_unit": {"r²SCAN+rVV10": 35.3, "r²SCAN": 36.5, "PBEsol": 32.9, "LDA": 25.8, "HSE06": 33.8}, "r²SCAN+rVV10": {"barrier_eV_per_cell": 1.13, "barrier_over_the_lowest_uniform_one": 0.78, "rows_of_oxygen_at_the_top": {"under a fifth of the way": 0, "on their way": 7, "over four fifths of the way": 1}}, "top": {"r²SCAN+rVV10": {"a_b_c_A": [5.163, 5.069, 5.075], "volume_per_cation_site_A3": 33.21, "by_element": {"Y": {"coordination": 7.0, "bond_A": 2.277, "bader_charge_e": 2.25}, "Hf": {"coordination": 6.5, "bond_A": 2.133, "bader_charge_e": 2.73}, "Sc": {"coordination": 6.4, "bond_A": 2.134, "bader_charge_e": 2.12}, "O": {"coordination": 3.4, "bond_A": 2.141, "bader_charge_e": -1.37}}, "mean_anion_shifts_from_fluorite_A": {"tetragonal_along_a": 0.241, "polar_along_c": -0.089, "antipolar_along_c": -0.064}}, "gap_eV": {"r²SCAN+rVV10": 4.62, "HSE06": 5.78}}}, "changes": {"from": "HfO2, stress-free", "the barrier to uniform reversal by the tetragonal structure, in meV per formula unit": {"r²SCAN+rVV10": -40.6, "r²SCAN": -37.2, "PBEsol": -38.3, "LDA": -43.0, "HSE06": -38.1, "methods_agree_on_the_sign": "yes"}, "the barrier to uniform reversal with the layers changing roles, in meV per formula unit": "Not compared, as the two cases' bands pass by different structures halfway.", "the barrier to uniform reversal across the cation planes, in meV per formula unit": {"r²SCAN+rVV10": -0.7, "r²SCAN": -5.5, "PBEsol": -4.6, "LDA": -2.7, "HSE06": -7.0, "methods_agree_on_the_sign": "too close to tell"}, "the barrier on the lowest free path found, in meV per formula unit": {"methods_agree_on_the_sign": "yes", "note": "The two paths lead to different reversed states, by different routes, which the methods can rank differently."}, "the polarisation that reverses by the tetragonal structure, in μC/cm²": {"r²SCAN+rVV10": -9.0, "r²SCAN": -8.5, "PBEsol": -9.0, "LDA": -10.0, "methods_agree_on_the_sign": "yes"}, "the polarisation that reverses across the cation planes, in μC/cm²": {"r²SCAN+rVV10": 1.5, "r²SCAN": 1.0, "PBEsol": 1.7, "LDA": 2.4, "methods_agree_on_the_sign": "yes"}}, "r²SCAN+rVV10_structure_at_the_top_by_the_tetragonal_structure": {"cell_A": [[10.351, 0.0, 0.0], [0.0, 10.138, 0.0], [0.0, 0.0, 10.151]], "fractional_positions": {"Y": "0.9960 0.0026 0.0203; 0.5006 0.5136 0.5281", "Hf": "0.9924 0.0068 0.5303; 0.0168 0.2472 0.2798; 0.0069 0.2509 0.7758; 0.9924 0.5093 0.0245; 0.9866 0.5064 0.5275; 0.0061 0.7546 0.2707; 0.0110 0.7509 0.7711; 0.2578 0.0003 0.2717; 0.2500 0.0154 0.7875; 0.2484 0.2543 0.0284; 0.2389 0.2399 0.5272; 0.2599 0.5076 0.7744; 0.2428 0.7471 0.0245; 0.2361 0.7232 0.5066; 0.4996 0.9899 0.0089; 0.5168 0.0093 0.5099; 0.5141 0.2355 0.2494; 0.5086 0.2449 0.7728; 0.4959 0.5069 0.0231; 0.4972 0.7495 0.2691; 0.7685 0.0119 0.2762; 0.7552 0.0040 0.7758; 0.7523 0.2532 0.0238; 0.7442 0.2575 0.5236; 0.7540 0.5081 0.2754; 0.7539 0.5066 0.7799; 0.7429 0.7473 0.0264; 0.7391 0.7531 0.5231", "Sc": "0.2391 0.5018 0.2576; 0.5118 0.7454 0.7757", "O": "0.1546 0.1290 0.1542; 0.1134 0.1096 0.3993; 0.1391 0.1137 0.6496; 0.1169 0.1305 0.8947; 0.0945 0.3707 0.1342; 0.1728 0.3566 0.3805; 0.0839 0.3551 0.6239; 0.1629 0.3726 0.8848; 0.1371 0.6215 0.1384; 0.0987 0.6169 0.3939; 0.1383 0.6033 0.6400; 0.1073 0.6225 0.8906; 0.1052 0.8671 0.1406; 0.1632 0.8559 0.3753; 0.1150 0.8620 0.6296; 0.1536 0.8701 0.8864; 0.4018 0.1163 0.1395; 0.3683 0.1527 0.3891; 0.3902 0.0990 0.6461; 0.3582 0.1412 0.8974; 0.3575 0.3716 0.1523; 0.3409 0.3804 0.6237; 0.4129 0.3902 0.8761; 0.3910 0.6305 0.1422; 0.3525 0.6084 0.3877; 0.3780 0.6634 0.6454; 0.3565 0.6300 0.8995; 0.3487 0.8789 0.1342; 0.4010 0.8818 0.4004; 0.4004 0.8927 0.8626; 0.6485 0.1179 0.1443; 0.6195 0.1334 0.3909; 0.6483 0.1173 0.6405; 0.6065 0.1174 0.8933; 0.5982 0.3620 0.1232; 0.6349 0.3808 0.3820; 0.5963 0.3552 0.6359; 0.6610 0.3603 0.8783; 0.6404 0.6167 0.1484; 0.6083 0.6437 0.3944; 0.6469 0.6232 0.6515; 0.6103 0.6163 0.9015; 0.5898 0.8576 0.1282; 0.6558 0.8871 0.3850; 0.5824 0.8656 0.6281; 0.6526 0.8705 0.8879; 0.8947 0.1484 0.1513; 0.8663 0.1347 0.4014; 0.8944 0.1444 0.6441; 0.8552 0.1366 0.8902; 0.8397 0.4015 0.1252; 0.9037 0.3847 0.3800; 0.8369 0.4016 0.6276; 0.9101 0.3887 0.8807; 0.8920 0.6390 0.1457; 0.8516 0.6334 0.3976; 0.8945 0.6469 0.6428; 0.8575 0.6325 0.8977; 0.8405 0.8859 0.1357; 0.9130 0.8909 0.3807; 0.8403 0.8995 0.6215; 0.9000 0.8823 0.8663"}}, "run_times": ["tighter r²SCAN+rVV10 relaxations of the phases in our DFT code, 13 runs (94 atoms): 51 to 484 s each on 8 vCPUs (AMD EPYC, AMD EPYC 9755, Intel Xeon).", "one route's r²SCAN+rVV10 relaxations and elastic bands in our DFT code, with starts and steps from PET-MAD, 4 runs (94 atoms): 1,166 to 2,989 s each on 8 vCPUs (AMD EPYC, Intel Xeon).", "a search for paths with PET-MAD, and its r²SCAN+rVV10 saddles in our DFT code, 2 runs (94 atoms): 1,567 to 1,687 s each on 16 vCPUs (AMD EPYC).", "r²SCAN+rVV10 single points in our DFT code, with a search for lower electronic states and Bader charges (94 atoms): 1,384 s on 8 vCPUs (AMD EPYC).", "the phases, bands and saddle relaxed again in r²SCAN, in our DFT code, with steps from PET-MAD (94 atoms): 2,031 s on 8 vCPUs (Intel Xeon).", "tighter r²SCAN relaxations of the phases in our DFT code (94 atoms): 999 s on 8 vCPUs (Intel Xeon).", "r²SCAN single points in our DFT code, with a search for lower electronic states (94 atoms): 814 s on 8 vCPUs (Intel Xeon).", "the phases, bands and saddle relaxed again in PBEsol, in our DFT code, with steps from PET-MAD (94 atoms): 1,545 s on 8 vCPUs (Intel Xeon).", "tighter PBEsol relaxations of the phases in our DFT code (94 atoms): 476 s on 8 vCPUs (Intel Xeon).", "PBEsol single points in our DFT code, with a search for lower electronic states (94 atoms): 234 s on 8 vCPUs (Intel Xeon).", "the phases, bands and saddle relaxed again in LDA, in our DFT code, with steps from PET-MAD (94 atoms): 2,304 s on 8 vCPUs (Intel Xeon).", "tighter LDA relaxations of the phases in our DFT code (94 atoms): 403 s on 8 vCPUs (Intel Xeon).", "LDA single points in our DFT code, with a search for lower electronic states (94 atoms): 349 s on 8 vCPUs (Intel Xeon).", "HSE06 single points in our DFT code, with a search for lower electronic states (94 atoms): 3,891 s on 16 vCPUs (Intel Xeon).", "r²SCAN+rVV10 single points in our DFT code, with a search for lower electronic states and Berry phases (94 atoms): 1,552 s on 16 vCPUs (Intel Xeon).", "r²SCAN single points in our DFT code, with a search for lower electronic states and Berry phases (94 atoms): 2,136 s on 8 vCPUs (Intel Xeon).", "PBEsol single points in our DFT code, with a search for lower electronic states and Berry phases (94 atoms): 581 s on 8 vCPUs (AMD EPYC).", "LDA single points in our DFT code, with a search for lower electronic states and Berry phases (94 atoms): 724 s on 8 vCPUs (Intel Xeon).", "r²SCAN+rVV10 single points in our DFT code, with a search for lower electronic states, 2 runs (94 atoms): 166 to 292 s each on 16 vCPUs (AMD EPYC 9755, Intel Xeon)."]}